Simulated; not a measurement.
{"material": "amorphous Zr₀.₈Ta₀.₂O₂.₁ on Si", "family": "amorphous insulators on silicon, germanium and other cubic channels", "design": {"channel": "Si", "host": "Zr", "guest": "Ta", "share": 0.2, "nitrogen": 0}, "what": "one periodic stack of amorphous Zr₀.₈Ta₀.₂O₂.₁ and Si(001), with two interfaces", "formula": "Ta8Zr32O100Si88", "method": "A stack is periodic, with two abrupt interfaces on Si(001), and has no native oxide, interlayer, hydrogen or fixed charge. The insulator has just enough extra anions to take the electrons of the faces' cut bonds. The insulator was melted and quenched between the faces by the learned potential PET-MAD, with every mass set to 25 u, under restraints that keep the channel whole, its back bonds free of anions, the anions apart and the film unpolarised. Then r²SCAN relaxed it for up to about eight steps at one k-point, with the channel's inner planes held, and lined up the two sides by the potentials at their atoms. The insulator's edges are medians over 6 cells of the glass alone, which PET-MAD quenched and r²SCAN relaxed. They are from PBE0 with 1/ε∞ of exact exchange, in one snapshot of PET-MAD's zero-point and 300 K vibrations. The channel's edges are HSE06's at r²SCAN's lattice, with the valence edge raised as spin–orbit coupling raises r²SCAN's. The code is our DFT code, but for the channel's lattice and spin–orbit shift and the glass's ε∞, which are VASP's.", "check_against_measurements": {"summary": "This method failed its check, against internal photoemission from one group on 12 channels and photoemission from seven groups on silicon. Between channels, a change in the insulator's conduction edge over the channel's valence edge was 0.68 eV off (root mean square), where 0.5 was allowed and predicting no change gives 0.70. A change of insulator was 0.69 eV off for electrons, against 0.64, and 0.87 for holes, against 0.92. Without silica, both were about twice as far off as predicting no change. Against internal photoemission, the conduction edges of insulators other than silica lay 0.5 eV too low on silicon, on average, and 0.5 eV too high on germanium. Barriers for holes were 0.7 eV too high on average, and Al₂O₃'s and HfO₂'s on silicon 0.9 to 2.3 eV too high. Nine of the alloy channels weren't compared, SiGe among them. The channel's gap, which the barrier for electrons subtracts, is unchecked, as are the density, the permittivity and the bonds.", "properties": {}}, "caveats": ["The potential feels no long-range field, and it sets where the ions near the interface end up, and so the interface's dipole. Melting eight pairs again in r²SCAN moved their mean barriers by up to 0.7 eV, and the standard errors leave that out.", "A stack has a gap if r²SCAN gives it over 0.3 eV at its one k-point. The others are averaged in, and the mean is unsound if they are the majority.", "By our own rule, a cell is partly crystallised if its cations' strongest Bragg peak is over half a perfect crystal's. Glassy ones have 0.15 to 0.4 of it, and some lie between.", "The hybrid's gaps of these glasses can miss those of real films by about 2 eV either way. Silica's is 9.9 eV against a measured 8.9 (Afanas'ev and Stesmans, 2000)."], "why_null": "On silicon, melts by this potential put the conduction edges of Al₂O₃, AlN and ZrO₂ 0.9 to 1.7 eV below those from internal photoemission, so such melts' barriers are left null where the cations are mostly Al or mostly Zr.", "against_photoemission": "This very pair wasn't compared. In the check's ZrO₂ on Si, the insulator's conduction edge over the channel's valence edge is 0.57 eV below the median of 3 series of measurements (whose values span 1.0 eV), and the barrier for holes is 0.30 eV above the median of 3 series of measurements (whose values span 0.6 eV). This design may miss by another amount.", "this_stack": {"electron_barrier_ev": null, "hole_barrier_ev": null, "r2scan_gap_at_one_k_point_ev": 0.926}, "mean_of_all_stacks": {"electron_barrier_ev": null, "hole_barrier_ev": null, "percent_with_a_gap": 100.0}, "partly_crystallised": false, "strongest_bragg_peak_of_the_cations": 0.263, "mean_atom_of_the_channel_faces": {"bonds_to_insulator_anions": 2.0, "bonds_to_insulator_cations": 0.0, "bonds_along_the_face": 0.0, "share_with_under_four_bonds": 0.0}, "largest_force_left_ev_angstrom": 0.083, "quench_ps": 13.8, "structure_from_learned_potential": {"lattice_angstrom": [[10.88, 0.0, 0.0], [0.0, 10.88, 0.0], [0.0, 0.0, 32.566]], "sites_fractional": [["Si", 0.0397, 0.0113, 0.4182], ["Si", 0.2299, 0.2353, 0.4204], ["Si", 0.0132, 0.5343, 0.4213], ["Si", 0.2372, 0.7195, 0.4121], ["Si", 0.5112, 0.0312, 0.4207], ["Si", 0.7438, 0.2121, 0.4228], ["Si", 0.5255, 0.5116, 0.4267], ["Si", 0.7169, 0.7346, 0.4211], ["Si", 0.1169, 0.3784, 0.3803], ["Si", 0.3744, 0.135, 0.3765], ["Si", 0.136, 0.8724, 0.3728], ["Si", 0.3841, 0.6066, 0.3775], ["Si", 0.6359, 0.3708, 0.3828], ["Si", 0.8804, 0.111, 0.3784], ["Si", 0.6114, 0.8759, 0.379], ["Si", 0.8688, 0.6337, 0.3785], ["Si", 0.997, 0.2492, 0.3364], ["Si", 0.2571, 0.0044, 0.3334], ["Si", 0.9974, 0.7518, 0.3345], ["Si", 0.2476, 0.4936, 0.3355], ["Si", 0.5051, 0.2569, 0.3362], ["Si", 0.7473, 0.9935, 0.336], ["Si", 0.4954, 0.7474, 0.3353], ["Si", 0.7513, 0.4989, 0.3367], ["Si", 0.125, 0.125, 0.2923], ["Si", 0.375, 0.375, 0.2923], ["Si", 0.125, 0.625, 0.2923], ["Si", 0.375, 0.875, 0.2923], ["Si", 0.625, 0.125, 0.2923], ["Si", 0.875, 0.375, 0.2923], ["Si", 0.625, 0.625, 0.2923], ["Si", 0.875, 0.875, 0.2923], ["Si", 0.0, 0.0, 0.2506], ["Si", 0.25, 0.25, 0.2506], ["Si", 0.0, 0.5, 0.2506], ["Si", 0.25, 0.75, 0.2506], ["Si", 0.5, 0.0, 0.2506], ["Si", 0.75, 0.25, 0.2506], ["Si", 0.5, 0.5, 0.2506], ["Si", 0.75, 0.75, 0.2506], ["Si", 0.125, 0.375, 0.2088], ["Si", 0.375, 0.125, 0.2088], ["Si", 0.125, 0.875, 0.2088], ["Si", 0.375, 0.625, 0.2088], ["Si", 0.625, 0.375, 0.2088], ["Si", 0.875, 0.125, 0.2088], ["Si", 0.625, 0.875, 0.2088], ["Si", 0.875, 0.625, 0.2088], ["Si", 0.0, 0.25, 0.167], ["Si", 0.25, 0.0, 0.167], ["Si", 0.0, 0.75, 0.167], ["Si", 0.25, 0.5, 0.167], ["Si", 0.5, 0.25, 0.167], ["Si", 0.75, 0.0, 0.167], ["Si", 0.5, 0.75, 0.167], ["Si", 0.75, 0.5, 0.167], ["Si", 0.125, 0.125, 0.1253], ["Si", 0.375, 0.375, 0.1253], ["Si", 0.125, 0.625, 0.1253], ["Si", 0.375, 0.875, 0.1253], ["Si", 0.625, 0.125, 0.1253], ["Si", 0.875, 0.375, 0.1253], ["Si", 0.625, 0.625, 0.1253], ["Si", 0.875, 0.875, 0.1253], ["Si", 0.9996, 0.0006, 0.0831], ["Si", 0.2464, 0.2524, 0.0825], ["Si", 0.998, 0.5035, 0.0831], ["Si", 0.248, 0.7505, 0.0823], ["Si", 0.4961, 0.0061, 0.0836], ["Si", 0.7462, 0.2537, 0.0862], ["Si", 0.4945, 0.5049, 0.0834], ["Si", 0.7488, 0.7533, 0.0827], ["Si", 0.1234, 0.3793, 0.0406], ["Si", 0.3685, 0.1284, 0.0402], ["Si", 0.1233, 0.8783, 0.0401], ["Si", 0.3703, 0.6224, 0.0388], ["Si", 0.6196, 0.3761, 0.0452], ["Si", 0.8724, 0.133, 0.0456], ["Si", 0.6281, 0.8868, 0.0425], ["Si", 0.8746, 0.6313, 0.0405], ["Si", 0.9703, 0.2767, 0.0029], ["Si", 0.2644, 0.9842, 0.9974], ["Si", 0.0221, 0.7338, 0.9981], ["Si", 0.2249, 0.5143, 0.9945], ["Si", 0.515, 0.2385, 0.002], ["Si", 0.7318, 0.0387, 0.0015], ["Si", 0.4761, 0.784, 0.0058], ["Si", 0.7602, 0.4817, 0.0048], ["O", 0.3715, 0.8799, 0.9897], ["O", 0.7537, 0.0303, 0.8679], ["Ta", 0.2139, 0.6949, 0.7357], ["Zr", 0.9548, 0.7186, 0.8967], ["O", 0.9571, 0.0538, 0.7739], ["Zr", 0.6248, 0.3093, 0.5776], ["Zr", 0.452, 0.038, 0.5244], ["O", 0.8835, 0.5899, 0.8366], ["O", 0.978, 0.7851, 0.954], ["O", 0.7672, 0.1761, 0.5758], ["O", 0.2895, 0.78, 0.4546], ["Zr", 0.2774, 0.4157, 0.8053], ["O", 0.8975, 0.8718, 0.6752], ["Ta", 0.149, 0.2618, 0.5657], ["O", 0.3568, 0.7168, 0.5749], ["Zr", 0.396, 0.1029, 0.6395], ["Ta", 0.2996, 0.9126, 0.8202], ["Zr", 0.1652, 0.8516, 0.4906], ["O", 0.9951, 0.846, 0.8569], ["O", 0.3723, 0.6906, 0.717], ["O", 0.6443, 0.2567, 0.7776], ["O", 0.2742, 0.9472, 0.5266], ["O", 0.276, 0.7653, 0.8578], ["O", 0.4199, 0.3165, 0.7755], ["O", 0.5, 0.4424, 0.5584], ["O", 0.9825, 0.0829, 0.648], ["O", 0.2903, 0.4791, 0.8655], ["O", 0.1024, 0.8159, 0.7124], ["Zr", 0.5464, 0.6562, 0.6903], ["O", 0.3367, 0.0002, 0.87], ["Zr", 0.6581, 0.215, 0.8475], ["Zr", 0.739, 0.4346, 0.6777], ["Zr", 0.3872, 0.3447, 0.5114], ["O", 0.7619, 0.2774, 0.7045], ["O", 0.6284, 0.12, 0.4335], ["O", 0.8299, 0.8591, 0.5836], ["O", 0.6903, 0.5303, 0.9632], ["O", 0.0549, 0.3411, 0.6163], ["Zr", 0.0942, 0.2226, 0.6663], ["Zr", 0.1157, 0.4187, 0.8944], ["O", 0.8531, 0.0186, 0.5244], ["O", 0.3299, 0.0488, 0.7778], ["O", 0.0279, 0.3333, 0.5272], ["O", 0.1973, 0.539, 0.7677], ["O", 0.5487, 0.7397, 0.9643], ["O", 0.252, 0.4539, 0.9494], ["O", 0.2282, 0.5537, 0.6287], ["Zr", 0.917, 0.6919, 0.6977], ["O", 0.2184, 0.8013, 0.7814], ["O", 0.5952, 0.8377, 0.6907], ["O", 0.4337, 0.5407, 0.8045], ["O", 0.0019, 0.0859, 0.8859], ["O", 0.2154, 0.0299, 0.9528], ["Zr", 0.0957, 0.9332, 0.6651], ["O", 0.0808, 0.4149, 0.8327], ["O", 0.0195, 0.1366, 0.5672], ["O", 0.0031, 0.5423, 0.58], ["O", 0.7066, 0.4085, 0.8336], ["Ta", 0.7371, 0.9335, 0.6945], ["Zr", 0.8293, 0.2009, 0.7543], ["O", 0.7755, 0.6945, 0.9064], ["O", 0.7044, 0.4078, 0.6212], ["O", 0.2887, 0.2899, 0.4618], ["O", 0.276, 0.9252, 0.6462], ["O", 0.5861, 0.4821, 0.72], ["O", 0.8483, 0.2123, 0.8251], ["O", 0.027, 0.9346, 0.4616], ["Zr", 0.2678, 0.8704, 0.5849], ["O", 0.9334, 0.3549, 0.889], ["O", 0.7632, 0.8076, 0.4614], ["O", 0.4671, 0.3005, 0.9599], ["O", 0.1254, 0.6263, 0.991], ["O", 0.1021, 0.5962, 0.7004], ["Zr", 0.3792, 0.5478, 0.5916], ["Zr", 0.4184, 0.6646, 0.8517], ["O", 0.7333, 0.0266, 0.6469], ["O", 0.5964, 0.926, 0.5301], ["O", 0.4719, 0.4585, 0.4694], ["Zr", 0.5793, 0.4381, 0.7804], ["O", 0.1406, 0.0259, 0.8245], ["O", 0.926, 0.4727, 0.6838], ["O", 0.561, 0.7652, 0.8804], ["O", 0.2347, 0.188, 0.6234], ["O", 0.9455, 0.6143, 0.7568], ["O", 0.6705, 0.6134, 0.7855], ["Ta", 0.8875, 0.4054, 0.8339], ["O", 0.2761, 0.1873, 0.5372], ["O", 0.7828, 0.3787, 0.5354], ["O", 0.4889, 0.2903, 0.862], ["O", 0.4541, 0.121, 0.7005], ["O", 0.6171, 0.1325, 0.9924], ["O", 0.6239, 0.6236, 0.4367], ["O", 0.4906, 0.587, 0.64], ["Zr", 0.4045, 0.369, 0.9072], ["O", 0.0025, 0.2368, 0.7246], ["O", 0.5184, 0.2151, 0.526], ["Zr", 0.9309, 0.0012, 0.8341], ["O", 0.1315, 0.1249, 0.4324], ["O", 0.5003, 0.5425, 0.8997], ["Zr", 0.8769, 0.2085, 0.5233], ["O", 0.0778, 0.8863, 0.6042], ["Ta", 0.817, 0.6912, 0.7887], ["O", 0.8059, 0.7961, 0.7406], ["O", 0.0672, 0.5846, 0.9059], ["Zr", 0.7615, 0.8638, 0.5196], ["O", 0.413, 0.9967, 0.5874], ["Ta", 0.6239, 0.6438, 0.9249], ["Zr", 0.8614, 0.1618, 0.9192], ["O", 0.5105, 0.2217, 0.6162], ["Zr", 0.9131, 0.4999, 0.5252], ["O", 0.1217, 0.6373, 0.4316], ["Zr", 0.1362, 0.1142, 0.7629], ["O", 0.8945, 0.3852, 0.774], ["O", 0.7099, 0.2454, 0.9051], ["O", 0.1718, 0.2893, 0.7736], ["O", 0.1697, 0.0771, 0.7024], ["O", 0.7137, 0.0477, 0.7376], ["Zr", 0.9738, 0.7361, 0.5796], ["O", 0.863, 0.3795, 0.9918], ["O", 0.8057, 0.0293, 0.9585], ["O", 0.9901, 0.6741, 0.6394], ["O", 0.1173, 0.7579, 0.5395], ["O", 0.7395, 0.6301, 0.6834], ["O", 0.781, 0.8445, 0.8186], ["Zr", 0.6246, 0.9086, 0.8424], ["Ta", 0.0707, 0.5076, 0.6396], ["Zr", 0.1912, 0.0825, 0.8948], ["O", 0.5637, 0.0644, 0.817], ["O", 0.2618, 0.4141, 0.5574], ["O", 0.2382, 0.2579, 0.8965], ["Zr", 0.0487, 0.4335, 0.7375], ["O", 0.4419, 0.0053, 0.4638], ["O", 0.8175, 0.2328, 0.4656], ["O", 0.1513, 0.387, 0.686], ["O", 0.9552, 0.5032, 0.4659], ["O", 0.0019, 0.2207, 0.9582], ["Zr", 0.4889, 0.1446, 0.7585], ["O", 0.4619, 0.8331, 0.8137], ["O", 0.8563, 0.6813, 0.5322], ["Zr", 0.8659, 0.0358, 0.5998]]}, "structure_after_r2scan": {"lattice_angstrom": [[10.88, 0.0, 0.0], [0.0, 10.88, 0.0], [0.0, 0.0, 32.566]], "sites_fractional": [["Si", 0.0412, 0.0097, 0.4161], ["Si", 0.2314, 0.234, 0.4177], ["Si", 0.0144, 0.5306, 0.4186], ["Si", 0.2375, 0.7179, 0.4102], ["Si", 0.512, 0.0286, 0.4186], ["Si", 0.7461, 0.2078, 0.4204], ["Si", 0.5265, 0.5087, 0.4243], ["Si", 0.7181, 0.7313, 0.4187], ["Si", 0.1179, 0.3769, 0.379], ["Si", 0.3758, 0.1334, 0.3754], ["Si", 0.1368, 0.8706, 0.3717], ["Si", 0.3847, 0.6051, 0.3766], ["Si", 0.6385, 0.3687, 0.3823], ["Si", 0.8819, 0.108, 0.3768], ["Si", 0.6122, 0.8738, 0.3782], ["Si", 0.8696, 0.6317, 0.3775], ["Si", 0.9974, 0.2481, 0.3355], ["Si", 0.2569, 0.0039, 0.3327], ["Si", 0.9974, 0.751, 0.3338], ["Si", 0.2475, 0.4936, 0.3347], ["Si", 0.5061, 0.2566, 0.3355], ["Si", 0.7466, 0.9926, 0.3351], ["Si", 0.4954, 0.7465, 0.3347], ["Si", 0.7509, 0.4981, 0.3359], ["Si", 0.125, 0.125, 0.2923], ["Si", 0.375, 0.375, 0.2923], ["Si", 0.125, 0.625, 0.2923], ["Si", 0.375, 0.875, 0.2923], ["Si", 0.625, 0.125, 0.2923], ["Si", 0.875, 0.375, 0.2923], ["Si", 0.625, 0.625, 0.2923], ["Si", 0.875, 0.875, 0.2923], ["Si", 0.0, 0.0, 0.2506], ["Si", 0.25, 0.25, 0.2506], ["Si", 0.0, 0.5, 0.2506], ["Si", 0.25, 0.75, 0.2506], ["Si", 0.5, 0.0, 0.2506], ["Si", 0.75, 0.25, 0.2506], ["Si", 0.5, 0.5, 0.2506], ["Si", 0.75, 0.75, 0.2506], ["Si", 0.125, 0.375, 0.2088], ["Si", 0.375, 0.125, 0.2088], ["Si", 0.125, 0.875, 0.2088], ["Si", 0.375, 0.625, 0.2088], ["Si", 0.625, 0.375, 0.2088], ["Si", 0.875, 0.125, 0.2088], ["Si", 0.625, 0.875, 0.2088], ["Si", 0.875, 0.625, 0.2088], ["Si", 0.0, 0.25, 0.167], ["Si", 0.25, 0.0, 0.167], ["Si", 0.0, 0.75, 0.167], ["Si", 0.25, 0.5, 0.167], ["Si", 0.5, 0.25, 0.167], ["Si", 0.75, 0.0, 0.167], ["Si", 0.5, 0.75, 0.167], ["Si", 0.75, 0.5, 0.167], ["Si", 0.125, 0.125, 0.1253], ["Si", 0.375, 0.375, 0.1253], ["Si", 0.125, 0.625, 0.1253], ["Si", 0.375, 0.875, 0.1253], ["Si", 0.625, 0.125, 0.1253], ["Si", 0.875, 0.375, 0.1253], ["Si", 0.625, 0.625, 0.1253], ["Si", 0.875, 0.875, 0.1253], ["Si", 0.0003, 0.0007, 0.0825], ["Si", 0.2473, 0.2511, 0.0822], ["Si", 0.9975, 0.5029, 0.0831], ["Si", 0.2491, 0.7487, 0.0819], ["Si", 0.4975, 0.0049, 0.0832], ["Si", 0.7495, 0.2521, 0.085], ["Si", 0.496, 0.5035, 0.0828], ["Si", 0.7492, 0.7522, 0.0821], ["Si", 0.1244, 0.3806, 0.0405], ["Si", 0.3693, 0.1263, 0.0394], ["Si", 0.1234, 0.8757, 0.0395], ["Si", 0.3728, 0.6222, 0.0372], ["Si", 0.6198, 0.3732, 0.044], ["Si", 0.8785, 0.1348, 0.0427], ["Si", 0.6299, 0.8868, 0.0411], ["Si", 0.8742, 0.6279, 0.0393], ["Si", 0.9768, 0.2828, 0.9997], ["Si", 0.2657, 0.9805, 0.9974], ["Si", 0.0233, 0.7298, 0.9978], ["Si", 0.2243, 0.5135, 0.9942], ["Si", 0.5158, 0.2345, 0.0009], ["Si", 0.7334, 0.0407, 0.0008], ["Si", 0.477, 0.7854, 0.0044], ["Si", 0.7607, 0.477, 0.0036], ["O", 0.3732, 0.8793, 0.986], ["O", 0.7432, 0.0197, 0.8648], ["Ta", 0.2098, 0.6797, 0.7361], ["Zr", 0.9491, 0.7115, 0.8979], ["O", 0.9507, 0.0454, 0.7744], ["Zr", 0.6275, 0.2995, 0.5751], ["Zr", 0.4542, 0.0297, 0.5228], ["O", 0.8762, 0.5766, 0.8331], ["O", 0.9756, 0.7812, 0.9534], ["O", 0.7679, 0.1652, 0.5735], ["O", 0.2894, 0.7779, 0.453], ["Zr", 0.2667, 0.404, 0.8079], ["O", 0.8981, 0.8577, 0.6725], ["Ta", 0.1526, 0.2486, 0.5643], ["O", 0.3582, 0.704, 0.5745], ["Zr", 0.3973, 0.0946, 0.6381], ["Ta", 0.2883, 0.9022, 0.821], ["Zr", 0.164, 0.8479, 0.4885], ["O", 0.9809, 0.8354, 0.8553], ["O", 0.367, 0.6748, 0.7164], ["O", 0.6341, 0.2465, 0.7744], ["O", 0.2792, 0.9351, 0.5254], ["O", 0.2615, 0.7579, 0.8572], ["O", 0.4079, 0.3101, 0.7747], ["O", 0.5028, 0.4346, 0.5567], ["O", 0.9846, 0.0683, 0.6443], ["O", 0.2822, 0.4776, 0.8663], ["O", 0.1009, 0.7981, 0.7097], ["Zr", 0.5439, 0.6443, 0.6908], ["O", 0.3281, 0.9929, 0.87], ["Zr", 0.6475, 0.2055, 0.8458], ["Zr", 0.7342, 0.4232, 0.6762], ["Zr", 0.39, 0.3389, 0.5088], ["O", 0.7605, 0.2663, 0.7026], ["O", 0.6286, 0.1183, 0.4305], ["O", 0.8335, 0.845, 0.5816], ["O", 0.6899, 0.5269, 0.9617], ["O", 0.0524, 0.3277, 0.6149], ["Zr", 0.0897, 0.2089, 0.6653], ["Zr", 0.0982, 0.3982, 0.9007], ["O", 0.8531, 0.0066, 0.5241], ["O", 0.3168, 0.0401, 0.777], ["O", 0.0315, 0.3213, 0.5253], ["O", 0.189, 0.5257, 0.7687], ["O", 0.5497, 0.7413, 0.9621], ["O", 0.2448, 0.4453, 0.9491], ["O", 0.2285, 0.5371, 0.6274], ["Zr", 0.9161, 0.6775, 0.6961], ["O", 0.2115, 0.792, 0.7799], ["O", 0.5929, 0.8253, 0.6885], ["O", 0.4248, 0.533, 0.8047], ["O", 0.9923, 0.0826, 0.8857], ["O", 0.2111, 0.0281, 0.953], ["Zr", 0.0972, 0.92, 0.6639], ["O", 0.0725, 0.3948, 0.8363], ["O", 0.0235, 0.1239, 0.5647], ["O", 0.0074, 0.5299, 0.5779], ["O", 0.6989, 0.3988, 0.8305], ["Ta", 0.7378, 0.9181, 0.692], ["Zr", 0.8228, 0.1906, 0.7531], ["O", 0.7686, 0.6911, 0.903], ["O", 0.7061, 0.3976, 0.619], ["O", 0.2907, 0.2862, 0.4597], ["O", 0.2766, 0.92, 0.6446], ["O", 0.5815, 0.4685, 0.719], ["O", 0.8375, 0.2044, 0.8233], ["O", 0.0275, 0.9365, 0.4602], ["Zr", 0.2716, 0.8597, 0.5837], ["O", 0.9127, 0.3481, 0.8888], ["O", 0.7665, 0.8021, 0.4596], ["O", 0.464, 0.2941, 0.9583], ["O", 0.1271, 0.6259, 0.9864], ["O", 0.1012, 0.5801, 0.6994], ["Zr", 0.3822, 0.5353, 0.5913], ["Zr", 0.4022, 0.6494, 0.8534], ["O", 0.732, 0.0094, 0.6436], ["O", 0.598, 0.9164, 0.5276], ["O", 0.473, 0.4549, 0.4673], ["Zr", 0.57, 0.4287, 0.78], ["O", 0.1317, 0.0151, 0.8247], ["O", 0.9233, 0.4592, 0.682], ["O", 0.55, 0.7509, 0.8777], ["O", 0.2344, 0.1785, 0.6214], ["O", 0.9424, 0.6044, 0.7549], ["O", 0.6663, 0.6028, 0.7812], ["Ta", 0.8822, 0.3959, 0.8326], ["O", 0.2778, 0.1763, 0.5345], ["O", 0.7857, 0.3664, 0.5329], ["O", 0.4803, 0.2894, 0.8592], ["O", 0.4491, 0.1135, 0.6996], ["O", 0.6188, 0.1315, 0.9885], ["O", 0.6239, 0.6215, 0.4343], ["O", 0.493, 0.5741, 0.64], ["Zr", 0.3972, 0.3628, 0.907], ["O", 0.9969, 0.2236, 0.7227], ["O", 0.5205, 0.2078, 0.5235], ["Zr", 0.9199, 0.9936, 0.8346], ["O", 0.1324, 0.1241, 0.4293], ["O", 0.4925, 0.535, 0.9009], ["Zr", 0.8799, 0.1965, 0.521], ["O", 0.0841, 0.8672, 0.6034], ["Ta", 0.8114, 0.6816, 0.7868], ["O", 0.8049, 0.7843, 0.7376], ["O", 0.0503, 0.567, 0.9045], ["Zr", 0.7625, 0.8504, 0.5182], ["O", 0.4159, 0.9869, 0.5863], ["Ta", 0.6192, 0.6385, 0.9242], ["Zr", 0.858, 0.168, 0.9194], ["O", 0.5092, 0.2143, 0.6137], ["Zr", 0.9178, 0.4868, 0.5227], ["O", 0.1219, 0.6345, 0.429], ["Zr", 0.1293, 0.1039, 0.7629], ["O", 0.8934, 0.3745, 0.7728], ["O", 0.6991, 0.2321, 0.9029], ["O", 0.163, 0.2803, 0.7733], ["O", 0.1631, 0.065, 0.7018], ["O", 0.7226, 0.0347, 0.7337], ["Zr", 0.9769, 0.7214, 0.5777], ["O", 0.8606, 0.375, 0.9867], ["O", 0.8101, 0.0329, 0.9575], ["O", 0.9892, 0.6583, 0.6378], ["O", 0.1157, 0.7493, 0.5364], ["O", 0.7377, 0.6171, 0.682], ["O", 0.767, 0.8341, 0.815], ["Zr", 0.6142, 0.8976, 0.8412], ["Ta", 0.071, 0.4932, 0.6386], ["Zr", 0.1844, 0.0758, 0.8953], ["O", 0.555, 0.0556, 0.8145], ["O", 0.2644, 0.402, 0.5557], ["O", 0.235, 0.2504, 0.8931], ["Zr", 0.0457, 0.42, 0.7362], ["O", 0.4431, 0.003, 0.462], ["O", 0.8213, 0.2218, 0.4637], ["O", 0.1491, 0.3726, 0.6847], ["O", 0.9579, 0.4942, 0.4633], ["O", 0.0176, 0.2465, 0.9519], ["Zr", 0.4734, 0.139, 0.7584], ["O", 0.4491, 0.8278, 0.8129], ["O", 0.8593, 0.6672, 0.5303], ["Zr", 0.8643, 0.0227, 0.5972]]}, "definitions": "The barrier for holes is the channel's valence edge less the insulator's, and that for electrons is the insulator's conduction edge less the channel's. By our own rule, the glass's valence edge passes over one filled level for every 20 anions, which in oxides usually puts it 0.2 to 0.7 eV under the highest, and with nitrogen can put it further. Its conduction edge passes over up to as many empty levels that are spread over fewer than ten atoms.", "run_times": ["r²SCAN and HSE06 on the channel's crystal in our DFT code (8 atoms): 26 s on 16 vCPUs (Intel Xeon).", "melt, quench and vibrations of the glass with PET-MAD, 6 runs (93 atoms): 1,764 to 1,951 s each on 4 vCPUs (AMD EPYC).", "r²SCAN relaxation of the glass in our DFT code, 6 runs (93 atoms): 109 to 373 s each on 16 vCPUs (AMD EPYC, Intel Xeon).", "levels of the glass in our DFT code, once with HSE06 and twice with dielectric-dependent PBE0, 6 runs (93 atoms): 173 to 375 s each on 16 vCPUs (AMD EPYC).", "melt and quench of the insulator on the channel with PET-MAD, 10 runs (228 atoms): 620 to 1,123 s each on 16 vCPUs (AMD EPYC, Intel Xeon).", "r²SCAN relaxation of the stack in our DFT code, 10 runs (228 atoms): 136 to 507 s each on 16 vCPUs (AMD EPYC, Intel Xeon)."]}